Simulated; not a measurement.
{"formula": "BiGaO3", "space_group": "Pnma", "property": "refractive index and optical absorption", "method": {"name": "r²SCAN with spin–orbit coupling, by independent particles, with the shift that would give HSE06's gap without the coupling, and without excitons, local fields or phonons", "program": "dft", "known_error": "In our tests it missed 15 measured gaps of compounds of Tl, Pb or Bi by 0.4 eV on average, mostly too low, and eight refractive indices were 4% too high."}, "notes": ["Each transition is smeared by 0.1 eV, which limits how well an onset is placed.", "The remaining notes are on the crystal's structure and ground state.", "With spin–orbit coupling a gap in r²SCAN is usually too narrow, so it needn't be nearer the real one than the gap without."], "caution": "The crystal's structure or ground state is in some doubt; see the notes after the results.", "values": {"refractive_index_at_long_wavelengths": 2.49, "electronic_permittivity": 6.22, "refractive_index_at_589_nm": 2.63, "refractive_index_at_589_nm_by_polarisation": {"along a": 2.59, "along b": 2.65, "along c": 2.65}, "birefringence_at_long_wavelengths": 0.049, "birefringence_at_589_nm": 0.06, "abbe_number": 14, "onset_of_direct_absorption_at_1_per_μm_eV": 3.61, "onset_above_band_gap_eV": 0.33, "onset_of_direct_absorption_at_10_per_μm_eV": 3.66, "direct_absorption_at_589_nm_per_μm": 0, "efficiency_of_an_ideal_solar_cell_0.5_μm_thick_by_direct_absorption_percent": 0.8}, "structure": {"cell": {"a": 5.574, "b": 7.742, "c": 5.408}, "sites": [["Bi", "4c", 0.0472, 0.25, 0.493], ["Ga", "4a", 0, 0, 0], ["O", "4c", 0.4769, 0.25, 0.5863], ["O", "8d", 0.2038, 0.5417, 0.7005]], "relaxed_in": "r²SCAN", "starting_structure": "a calculated one from the Open Quantum Materials Database"}, "ground_state": {"method": "r²SCAN", "program": "dft", "energy_above_hull_meV_per_atom": 74, "magnetic_order": "none"}, "notes_on_the_results": {"notes": ["Every transition is moved up by 0.66 eV, which without the coupling would make the least direct gap 4.27 eV, as in HSE06. The coupling narrows r²SCAN's least direct gap by 0.66 eV, to 2.95 eV, which the shift makes 3.61 eV. It narrows r²SCAN's band gap by 0.73 eV, and the same change turns the 4.00 eV in HSE06 into 3.27 eV.", "Up to 11 eV, the mean ε₂, smoothed by 0.1 eV, has peaks of 6.8 at 4.0 eV, 8.3 at 5.9 eV and 7.1 at 7.5 eV.", "Without the coupling, by the same functional and shift, absorption would reach 1 per μm at 4.27 eV, which is 0.27 eV above its band gap of 4.00 eV; the index at 589 nm would be 2.50; the Abbe number would be 20.2; a film's efficiency would be 0.0%.", "The remaining notes are on the crystal's structure and ground state.", "Another structure of this formula, a measured one (COD 4002370) in space group Pcca, lies 59 meV per atom below the crystal.", "Without spin–orbit coupling, a wide gap in r²SCAN of an oxide of Bi is typically within about 10% of the measured edge of absorption."]}, "run_times": {"this_property": ["r²SCAN single point (20 atoms, 36 k-points): 8 s on 4 vCPUs (AMD EPYC).", "HSE06 single point with band energies (20 atoms, 24 k-points, bands at 8 k-points): 21 s on 16 vCPUs (AMD EPYC).", "r²SCAN+SOC single point with band energies (20 atoms, 36 k-points, with a search for the band edges over many further k-points): 16 s on 16 vCPUs (AMD EPYC).", "r²SCAN+SOC single point with independent-particle optics (20 atoms, 96 k-points, 2,592-point k-mesh for the optics, 292 bands): 14 min on 16 vCPUs (AMD EPYC).", "r²SCAN single point with independent-particle optics (20 atoms, 96 k-points, 2,592-point k-mesh for the optics, 146 bands): 75 s on 16 vCPUs (AMD EPYC).", "r²SCAN single point with independent-particle optics (20 atoms, 72 k-points, 36-point k-mesh for the optics, 146 bands, k·p interpolation between the k-points): 64 s on 4 vCPUs (AMD EPYC).", "Together these used 4.3 vCPU-hours."]}}